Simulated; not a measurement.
{"formula": "Ba4UN4", "space_group": "C2/m", "property": "relaxed structure and formation energy", "method": {"name": "r²SCAN+rVV10", "program": "dft", "known_error": "On compounds of Pa to Cm in our tests, with or without rVV10, it missed over 50 measured formation enthalpies by 0.07 to 0.08 eV per atom and 147 volumes by 2.2% on average. Its competing phases and elements may have used any of our builds. Put on one zero, their energies agreed within 0.13 meV per atom in nine of ten, but about one magnetic run in fifty ended in another state."}, "notes": ["A learned potential took the relaxation's first steps, and DFT finished it. No distortion of lower symmetry was looked for, except any that an order of spins or orbitals brings, so the crystal may be unstable against one.", "The values with spin–orbit coupling rest on a further run, with no atom moved and the spins started along c. All the others leave it out. With Pa to Cm we haven't tested the coupling's effect on the formation energy against measurement, and it can differ much between functionals and between programs.", "The hull is built from a list of measured and predicted phases of these elements, in the same method. Most of those were relaxed by a learned potential and then loosely by DFT, which in a few left the potential's cell as it was.", "In our tests the cohesive energies of Th to Cm missed by up to 1 eV per atom.", "The states at the Fermi level are averaged over about 0.1 eV.", "A label such as Ba1 counts that element's sites, in the structure's order.", "The formation energy is relative to bcc Ba, α-U and N₂ molecules.", "Our list of phases has no other structure of this formula, so none was compared.", "In our tests against measurement, r²SCAN bound U₂N₃ too strongly, by 0.12 to 0.15 eV per atom, though it had UN's formation energy right.", "Uranium has no stable isotope, so this crystal is radioactive.", "DFT can miss strong correlation in the 5f bands of uranium, so the real states at the Fermi level may be quite different."], "caution": "Some of these results are doubtful; see the notes after them.", "structure": {"cell": {"a": 12.695, "b": 3.714, "c": 10.726, "beta": 111.6}, "sites": [["Ba", "4i", 0.222, 0, 0.8345], ["Ba", "4i", 0.4228, 0, 0.6749], ["U", "2a", 0, 0, 0], ["N", "4i", 0.1251, 0, 0.1835], ["N", "4i", 0.415, 0, 0.0651]], "relaxed_in": "r²SCAN+rVV10", "before_relaxation": {"source": "a calculated one from the Alexandria database", "space_group": "C2/m", "cell": {"a": 12.932, "b": 3.769, "c": 10.797, "beta": 112.31}, "sites": [["Ba", "4i", 0.2238, 0, 0.8344], ["Ba", "4i", 0.4234, 0, 0.6742], ["U", "2a", 0, 0, 0], ["N", "4i", 0.1261, 0, 0.1853], ["N", "4i", 0.4178, 0, 0.0651]]}}, "values": {"formation_energy_eV_per_atom": -1.085, "energy_above_hull_meV_per_atom": 0, "cohesive_energy_eV_per_atom": 4.87, "band_gap_eV": 0.0, "states_at_fermi_level_per_eV_per_atom": 0.3, "unenhanced_sommerfeld_coefficient_mJ_per_K2_per_mol_of_atoms": 0.72, "density_g_per_cm3": 5.96, "volume_Å3_per_atom": 26.12, "magnetic_order": "ferromagnetic", "kind_of_order_is_decided_in_this_method": false, "net_moment_μB_per_formula_unit": 0.38, "formation_energy_with_spin_orbit_eV_per_atom": -1.105, "band_gap_with_spin_orbit_eV": 0.0, "states_at_fermi_level_with_spin_orbit_per_eV_per_atom": 0.31, "dimensions_of_bonding": 2, "is_polar": false, "nearest_neighbours_Å": {"U–N": 2.02, "Ba–N": 2.61}, "neighbours": {"Ba1": "5 N (2 at 2.74, 1 at 2.77 and 2 at 3.00 Å)", "Ba2": "3 N (2 at 2.61 and 1 at 2.79 Å) [BaN₃, with angles of 70 and 91°]", "U": "6 N (2 at 2.02 and 4 at 2.38 Å, the nearest two 180° apart) [UN₆ octahedron, uneven bonds, angles 77 to 103°]", "N1": "1 U at 2.02 Å and 4 Ba (2 at 2.61 and 2 at 2.74 Å)", "N2": "2 U at 2.38 Å (103° apart) and 4 Ba (1 at 2.77, 1 at 2.79 and 2 at 3.00 Å)"}, "shortest_distances_of_other_pairs_Å": {"Ba–Ba": 3.55, "U–U": 3.71, "Ba–U": 3.75}, "lowest_mixture_of_other_formulas": [{"formula": "Ba2N", "space_group": "R-3m", "share_of_atoms": 0.467, "formation_energy_eV_per_atom": -0.637, "structure_is_from": "the Materials Project"}, {"formula": "Ba3U4N9", "space_group": "R-3m", "share_of_atoms": 0.356, "formation_energy_eV_per_atom": -1.508, "structure_is_from": "Alexandria"}, {"formula": "Ba3UN4", "space_group": "Pmn2_1", "share_of_atoms": 0.178, "formation_energy_eV_per_atom": -1.156, "structure_is_by_analogy": true}], "energy_above_that_mixture_meV_per_atom": -46}, "notes_on_the_results": {"notes": ["Through its 5 N, Ba1 shares edges with 5 Ba and 3 U, and corners with 5 Ba (Ba–N–Ba 87 to 168°) and 2 U. Through its 3 N, Ba2 shares edges with 1 Ba and 2 U, and corners with 7 Ba (Ba–N–Ba 87 to 168°). Through its 6 N, U shares edges with 10 Ba and 2 U, and corners with 4 Ba.", "The strongest bonds, judged by their lengths, form layers, and the shortest contact between those is Ba–Ba at 4.83 Å.", "The relaxed crystal is itself among the listed phases, one from Alexandria.", "The magnetic order is undecided, since no order with opposed spins was tried. DFT often gives a metal weak moments that the real one lacks, so this one's may not be real."]}, "run_times": {"relaxation_and_ground_state": ["The learned potential PET-OMat, first guess at the structure, which DFT may not use (9 atoms): 9 s on 4 vCPUs (Intel Xeon).", "r²SCAN+rVV10 single point, 4 runs (9 atoms): from 13 s (150 k-points, light settings) to 79 s (150 k-points, spin-polarised, light settings) on 4 vCPUs, summing to 2.1 min.", "r²SCAN+rVV10 relaxation, 4 runs (9 atoms): from 2.1 min (432 k-points, 2 steps) to 11 min (180 k-points, spin-polarised, 8 steps) on 4 vCPUs (Intel Xeon), summing to 23 min.", "r²SCAN+rVV10 relaxation (9 atoms, 432 k-points, spin-polarised, 2 steps): 1.9 min on 16 vCPUs (Intel Xeon).", "r²SCAN+rVV10 single point with band energies (9 atoms, 432 k-points, bands at 262 k-points, spin-polarised): 75 s on 16 vCPUs (Intel Xeon).", "r²SCAN+rVV10 single point with density of states (9 atoms, 108 k-points, 864-point k-mesh for the density of states, spin-polarised): 83 s on 4 vCPUs (Intel Xeon Platinum 8488C).", "r²SCAN+rVV10+SOC single point with density of states (9 atoms, 108 k-points, 864-point k-mesh for the density of states): 68 s on 16 vCPUs (AMD EPYC).", "Together these used 2.9 vCPU-hours."]}}